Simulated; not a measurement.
{"formula": "InF", "space_group": "Pbcm", "property": "effective masses", "method": {"name": "r²SCAN+rVV10 without spin–orbit coupling or phonons, as the bare bands' conductivity masses, averaged over each edge's carriers at 300 K", "program": "The DFT code and BoltzTraP2 26.3.1", "known_error": "In our tests against HSE06 with spin–orbit coupling, r²SCAN's mean masses were 8% off for the electrons of 12 semiconductors and 13% off for the holes of nine, which were mostly too light."}, "notes": ["The layers lie in the bc plane.", "A carrier's mass is the harmonic mean over directions.", "The distance to the next band is the least at one k-point, among the states within 0.1 eV of the edge.", "Spin–orbit coupling on its heavy atoms can change the masses markedly.", "Coordinates of k are in the reciprocal axes of the conventional cell."], "caution": "The crystal's structure or ground state is in some doubt; see the notes after the results.", "structure": {"cell": {"a": 5.925, "b": 5.459, "c": 4.642}, "sites": [["In", "4d", 0.234, 0.0083, 0.25], ["F", "4d", 0.3887, 0.6107, 0.25]], "relaxed_in": "r²SCAN+rVV10", "starting_structure": "a calculated one, made by putting other elements into a structure from the Materials Project or the Crystallography Open Database and relaxing it with the learned potential PET-OMat"}, "values": {"electron_mass_mₑ": 0.32, "electron_masses_by_direction_mₑ": {"along c": 0.24, "along b": 0.32, "along a": 0.5}, "electron_mass_within_layers_mₑ": 0.27, "electron_density_of_states_mass_mₑ": 0.99, "effective_density_of_conduction_states_at_300_K_per_cm3": 2.5e+19, "conduction_bottom_at": "near k = (0.5, 0.43, 0.37)", "distance_to_the_next_conduction_band_eV": 0.0, "hole_mass_mₑ": 0.36, "hole_masses_by_direction_mₑ": {"along c": 0.16, "along b": 0.78, "along a": 1.3}, "hole_mass_within_layers_mₑ": 0.26, "hole_density_of_states_mass_mₑ": 0.51, "effective_density_of_valence_states_at_300_K_per_cm3": 9.1e+18, "valence_top_at": "zone-boundary point k = (0.5, 0, 0)", "distance_to_the_next_valence_band_eV": 1.12}, "ground_state": {"method": "r²SCAN+rVV10", "program": "dft", "energy_above_hull_meV_per_atom": 36, "magnetic_order": "none"}, "notes_on_the_results": {"notes": ["The remaining notes are on the crystal's structure and ground state.", "At its size, the gap in r²SCAN+rVV10 is typically 20 to 40% too narrow, by our tests, and can be under half the real one."]}, "run_times": {"this_property": ["r²SCAN+rVV10 single point with band energies, 2 runs (8 atoms, 160 k-points): 8 s (bands at 1 k-point) and 10 s (bands at 72 k-points) on 4 vCPUs (AMD EPYC).", "r²SCAN+rVV10 single point with band energies, 5 runs (8 atoms, 160 k-points): from 7 s (bands at 238 k-points) to 9 s (bands at 320 k-points) on 16 vCPUs, summing to 40 s.", "BoltzTraP2, band interpolation and Boltzmann transport (8 atoms, 3 bands, 785 irreducible k-points): 26 s on 4 vCPUs (AMD EPYC).", "Together these used 14 vCPU-minutes."]}}